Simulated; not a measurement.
{"property": "adsorption energy", "adsorbate": "Ta(NMe2)5", "adsorbate_name": "pentakis(dimethylamido)tantalum", "adsorbate_formula": "C10H30N5Ta", "surface": "bare NiSi(010), in the setting Pnma, whose b is the shortest axis", "series": ["Adsorption of compounds of Ta on bare NiSi(010), in the setting Pnma, whose b is the shortest axis, changing the ligands", "Adsorption of Ta(NMe2)5 on bare silicides and aluminides, changing the compound"], "definition": "The energy of the slab with one adsorbate, less those of the relaxed clean slab and the free adsorbate, so that a negative one means binding. It has no zero-point, thermal or spin–orbit term.", "method": "Plane-wave PAW DFT, with a dipole correction and Gaussian smearing of 0.2 eV, extrapolated to none. r²SCAN+rVV10 relaxed the slabs at a cutoff of 570 eV with a shifted 2×2 mesh. rev-vdW-DF2 and vdW-DF2 each relaxed the lowest structure and its references again, with no search of its own (so a looser form may be lower in it) and with the slab scaled to its own lattice, at 510 eV (570 for vdW-DF2). The free adsorbate is in a box, at Γ with 0.01 eV of smearing, relaxed from a conformer that the learned potential OrbMol chose. The DFT code's cutoffs are the middle of a smooth edge, and its single points have its search for lower electronic states. The slab's runs have no spin.", "slab": "The slab was cut from the bulk crystal, with 5 atomic layers. The lowest 2 are held at the bulk's places. Its pattern was then repeated in a wider cell. Its cell has 80 Ni and 80 Si, and one adsorbate on one side, which is 0.44 per nm².", "search": "The learned potential PET-MAD with D3 and another learned potential proposed poses from 240 starts and 48 further moves. DFT took a few steps in 13 trials, and went on to relax 7. The search was for the whole molecule, and didn't look for its reactions, whose products may lie much lower. Starts were put in contact, so a barrier may lie between the gas and a structure here.", "known_errors": "This sort of face wasn't checked against measurements. On others r²SCAN+rVV10 mostly bound small adsorbates too strongly, with mean errors of 23% for atoms, radicals and CO on bare metals, 31% for other molecules there and 41% on bare conducting compounds. Against the RPA on its own structures, on Cu, Ru, Mo and TiN, r²SCAN+rVV10 bound molecules more strongly by 0.42 eV on average (44%, in 38 cases), and atoms and radicals by 0.45 eV (12%, in 17). rev-vdW-DF2 did so by 21% and 13%. In 70 random cases, two searches that were at least as thorough as this one differed by over 0.05 eV in five (by up to 1.2 eV, or about 50%), and in a sixth only one of them found a minimum with the molecule whole. So a lower structure is missed in a few per cent or more. In 25 cases, 1.3 to 2 times the area moved the energy by 0.02 eV on average (1%), and 0.19 at most. On ten metallic faces two more held layers moved CO's and O's energies by 0.06 eV on average (2%), and by 0.13 at most.", "notes": ["This five-layer slab takes a (1×2) distortion of up to 0.5 Å, which is calculated and not a measured one, and an adsorbate can change it.", "The energies here count from a higher, metastable form."], "doubts": ["Some of these results are doubtful; see the notes after them."], "adsorption_energy_eV": {"r²SCAN+rVV10": -1.58, "rev-vdW-DF2": -1.22, "vdW-DF2": null}, "why_null": {"vdW-DF2": "It didn't keep this form in that functional. It is split into C8H24N4Ta (with no bond to the surface) and C2H6N (bonded to the surface's Si). Within the adsorbate 1 Ta–N bond opened."}, "agreement": "The 2 functionals agree on the sign. They span 0.36 eV, or 23% of r²SCAN+rVV10's value.", "lower_product_from_another_start": {"about": "So in r²SCAN+rVV10 the whole adsorbate is at best metastable. The barrier to this wasn't calculated and may be high, and other products may lie lower.", "binding": "It is split into C8H24N4Ta (bonded to the surface's Ni and Si) and C2H6N (bonded to the surface's Ni and Si). Within the adsorbate 1 Ta–N bond opened.", "energy_from_the_same_zero_eV": {"r²SCAN+rVV10": -2.92, "rev-vdW-DF2": -2.46, "vdW-DF2": -0.81}}, "log10_of_the_desorption_rate_per_s": {"about": "Only an estimate, which takes the binding energy for the barrier. Its prefactor of 1e16 per second is assumed, and could be off by two or three powers of ten. Each 0.1 eV of error in the energy is about another, and r²SCAN+rVV10 mostly binds too strongly, so the true rate is probably higher, and may lie outside the range. A reaction may come first.", "150 °C": {"r²SCAN+rVV10": -3, "range_over_the_functionals": [-3, 1]}, "300 °C": {"r²SCAN+rVV10": 2, "range_over_the_functionals": [2, 5]}}, "in_r²SCAN+rVV10": {"geometry": {"about": "A bond here is a distance within 0.4 Å of the sum of two covalent radii, or 0.3 Å with H.", "binding": "1 of its N is bonded to 1 Si of the surface; 1 of its N is bonded to 1 Ni of the surface.", "bonds_to_the_surface": {"adsorbate N (which had bonds to 2 C and 1 Ta) to surface Si": {"ang": [1.98], "bond_index_ICOBI": [0.58]}, "adsorbate N (which had bonds to 2 C and 1 Ta) to surface Ni": {"ang": [2.14], "bond_index_ICOBI": [0.24]}}, "height_of_its_lowest_N_over_the_outermost_Ni_and_Si_ang": 2.11, "its_most_changed_bonds_free_and_adsorbed_ang": {"Ta–N": [[1.985, 2.195], [2.042, 2.21], [2.027, 1.94], [2.026, 1.962]], "C–N": [[1.453, 1.495], [1.445, 1.48], [1.453, 1.486], [1.444, 1.455]], "C–H": [[1.088, 1.102], [1.1, 1.087], [1.099, 1.088], [1.1, 1.091]]}, "largest_move_in_the_slab_but_for_H_ang": {"Ni": 0.39}, "shortest_distance_to_its_periodic_images_ang": 8.27}, "parts_of_the_energy_eV": {"straining_the_slab": 0.4, "straining_the_adsorbate": 1.75, "joining_the_two_in_those_shapes": -3.73}, "rVV10's_term_within_the_whole_eV": -1.05, "bader_charges_e": {"net_on_the_adsorbate's_atoms": -0.01, "at_its_closest_bonds_before_and_after": {"surface Si": [0.27, 0.71], "adsorbate N (which had bonds to 2 C and 1 Ta)": [-1.25, -1.39], "surface Ni": [-0.53, -0.2]}}, "dipole_of_the_free_adsorbate_debye": 0.68, "work_function_clean_and_covered_eV": [4.8, 3.05], "d_band_centre_of_the_clean_site_from_the_fermi_level_eV": {"Ni": -1.97}, "other_relaxed_structures": [{"binding": "1 of its N is bonded to 1 Si of the surface.", "closest_bonds": ["adsorbate N (which had bonds to 2 C and 1 Ta) to surface Si, 1.97 Å"], "energy_from_the_same_zero_eV": -1.44}, {"binding": "Its H is near enough to the surface's Ni for a long or partial bond.", "closest_bonds": ["adsorbate H (which had bonds to 1 C) to surface Ni, 1.95 Å"], "energy_from_the_same_zero_eV": -1.37}], "structure": {"about": "In Å, from the slab's nearest atom, with z along the outward normal.", "cell_ang": [[15.057, 0.0, 0.0], [-1.294, 15.001, 0.0], [0.0, 0.0, 31.0]], "adsorbate": ["Ta -0.10 0.72 3.54", "C 2.75 0.45 4.73", "N 1.39 0.97 4.79", "C 1.13 1.56 6.10", "H 2.90 -0.32 5.50", "H 2.98 0.02 3.76", "H 3.47 1.26 4.92", "H 0.17 2.07 6.12", "H 1.90 2.30 6.33", "H 1.14 0.80 6.89", "C -2.25 -1.09 4.87", "N -0.84 -0.71 4.79", "C -0.08 -1.62 5.62", "H -2.41 -2.12 4.55", "H -2.87 -0.45 4.25", "H -2.60 -1.02 5.91", "H 0.97 -1.33 5.66", "H -0.13 -2.65 5.24", "H -0.47 -1.64 6.65", "C 0.46 3.62 2.76", "N 0.67 2.28 2.17", "C 2.13 2.12 2.13", "H 0.81 3.66 3.80", "H -0.59 3.90 2.73", "H 1.02 4.38 2.19", "H 2.42 1.11 1.81", "H 2.59 2.35 3.09", "H 2.58 2.81 1.40", "C 1.29 -1.40 2.22", "N 0.04 -0.69 1.86", "C -1.09 -1.66 2.01", "H 2.17 -0.84 1.90", "H 1.32 -2.37 1.71", "H 1.33 -1.60 3.30", "H -0.94 -2.26 2.91", "H -2.04 -1.13 2.06", "H -1.12 -2.32 1.14", "C -2.54 2.23 2.85", "N -1.69 1.76 3.93", "C -2.27 2.05 5.23", "H -2.07 2.01 1.88", "H -3.51 1.73 2.87", "H -2.70 3.31 2.90", "H -2.14 3.11 5.48", "H -3.34 1.84 5.22", "H -1.81 1.45 6.01"], "nearest_atoms_of_the_slab": ["Si 0.00 0.00 0.00", "Ni -0.01 2.27 0.14", "Si 3.39 3.79 -0.46", "Ni -2.20 0.79 -0.35", "Ni 2.55 -3.50 -0.22", "Si 0.36 -3.83 -0.33", "Ni 1.20 4.58 -0.38", "Si 3.81 -0.03 -0.20", "Ni -3.34 -1.57 -0.26", "Si -3.59 3.06 -0.32", "Ni -1.56 -3.35 -1.60", "Si -3.45 -3.79 -0.21", "Si -1.11 4.31 -0.28", "Si -1.63 -1.05 -1.62", "Si 1.55 2.60 -1.55", "Ni 0.59 -1.85 -1.54", "Ni 1.89 0.35 -1.49", "Ni 4.00 1.88 -1.61", "Si -4.49 0.47 -0.27", "Si -0.10 6.78 -0.27", "Ni 4.79 -2.16 -0.29", "Ni 3.54 5.98 -0.27", "Si 2.90 -1.80 -1.65", "Si -1.21 2.15 -1.82", "Ni -3.40 5.37 -0.30"]}}, "as_the_other_functionals_relaxed_it": {"rev-vdW-DF2": {"lattice_longer_by_percent": 0.9, "bond_from_its_N_to_Si_ang": 2.02}}, "orbital_levels_from_the_vacuum_eV": {"about": "An empty level within 1.2 eV of the vacuum is left out.", "r²SCAN+rVV10": {"free_adsorbate": {"highest_filled": -4.47}}}, "notes_on_the_results": {"doubts": ["In vdW-DF2 the lower product moved an atom of the slab by 1.6 Å, against 0.5 in r²SCAN+rVV10, and opened 3 bonds in all, against 1, so that value may be for another structure."]}, "runs_below": "They are those on the slab with its adsorbate, and any that ran out of memory. The references' had like inputs, and are left out with their warnings. The first steps were stopped after six on purpose, which the DFT code can call a failure.", "run_times": ["run in the DFT code that needed more memory: 96 s on 8 vCPUs (AMD EPYC).", "relaxations with a learned potential, and not DFT (206 atoms): 58 s on one shared H100.", "search for poses with the learned potential PET-MAD-S 1.6.0 and D3 (206 atoms): 3,864 s on 16 vCPUs (Intel Xeon).", "r²SCAN+rVV10 first steps from several poses in the DFT code, 4 runs (206 atoms): 907 to 3,547 s each on 16 vCPUs (AMD EPYC, Intel Xeon).", "r²SCAN+rVV10 relaxation, 7 runs (206 atoms): 1,120 to 5,329 s each on 16 vCPUs (AMD EPYC, Intel Xeon).", "run in the DFT code that needed more memory: 814 s on 16 vCPUs (AMD EPYC).", "r²SCAN+rVV10 single point (206 atoms): 513 s on 32 vCPUs (AMD EPYC).", "r²SCAN+rVV10 single point, 3 runs (206 atoms): 417 to 925 s each on 16 vCPUs (AMD EPYC, Intel Xeon).", "rev-vdW-DF2 relaxation, 2 runs (206 atoms): 2,777 to 3,407 s each on 16 vCPUs (Intel Xeon).", "rev-vdW-DF2 single point, 2 runs (206 atoms): 229 to 231 s each on 16 vCPUs (AMD EPYC).", "vdW-DF2 relaxation, 4 runs (206 atoms): 410 to 6,310 s each on 16 vCPUs (AMD EPYC, Intel Xeon).", "vdW-DF2 single point, 2 runs (206 atoms): 257 to 421 s each on 16 vCPUs (AMD EPYC, Intel Xeon)."]}